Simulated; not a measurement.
{"formula": "C12H14Cl4N2O2U", "space_group": "P-1", "property": "effective masses", "method": {"name": "r²SCAN+rVV10 without spin–orbit coupling or phonons, as the bare bands' conductivity masses, averaged over each edge's carriers at 300 K", "program": "The DFT code and BoltzTraP2 26.3.1"}, "notes": ["A carrier's mass is the harmonic mean over directions.", "The distance to the next band is the least at one k-point, among the states within 0.1 eV of the edge.", "A density-of-states mass gives the effective density of states at 300 K, and can lie under the conductivity mass where a band isn't parabolic.", "Values are capped at 50 mₑ. A heavier mass is only rough, and the interpolation's noise can make it far too light.", "In reality an actinide's 5f bands are much changed by spin–orbit coupling and by correlation, which are left out, so the figures for any edge that is made of them are only a rough guide.", "Coordinates of k are in the reciprocal axes of the conventional cell.", "The remaining notes are on the crystal's structure and ground state.", "In a crystal of molecules, the gap in r²SCAN+rVV10 was typically 35 to 45% narrower than by G₀W₀ in our tests.", "With spin–orbit coupling a gap in r²SCAN+rVV10 is usually too narrow, so it needn't be nearer the real one than the gap without."], "structure": {"cell": {"a": 6.857, "b": 8.209, "c": 8.556, "alpha": 83.5, "beta": 71.83, "gamma": 65.57}, "sites": [["N", "2i", 0.4743, 0.2853, 0.7783], ["H", "2i", 0.0832, 0.4886, 0.6483], ["H", "2i", 0.0964, 0.7938, 0.5612], ["H", "2i", 0.1953, 0.318, 0.4969], ["H", "2i", 0.2986, 0.5095, 0.9309], ["H", "2i", 0.3453, 0.9355, 0.3766], ["H", "2i", 0.3792, 0.2225, 0.8539], ["H", "2i", 0.4689, 0.3295, 0.2392], ["U", "1a", 0, 0, 0], ["C", "2i", 0.1141, 0.4626, 0.5183], ["C", "2i", 0.2262, 0.723, 0.4524], ["C", "2i", 0.2614, 0.5504, 0.4134], ["C", "2i", 0.3608, 0.8034, 0.3539], ["C", "2i", 0.4343, 0.4638, 0.2737], ["C", "2i", 0.4348, 0.4506, 0.8213], ["O", "2i", 0.2148, 0.7961, 0.0321], ["Cl", "2i", 0.1654, 0.1924, 0.1163], ["Cl", "2i", 0.2614, 0.0176, 0.7015]], "relaxed_in": "r²SCAN+rVV10", "starting_structure": "a measured one from the Crystallography Open Database"}, "values": {"electron_mass_mₑ": "over 50", "electron_masses_by_direction_mₑ": {"at 17° from [1−10]": "over 50", "at 6° from [110]": "over 50", "normal to the ab plane": "over 50"}, "electron_density_of_states_mass_mₑ": 29, "effective_density_of_conduction_states_at_300_K_per_cm3": 3.9e+21, "conduction_bottom_at": "zone-boundary point k = (0.5, 0.5, 0.5)", "distance_to_the_next_conduction_band_eV": 0.14, "hole_mass_mₑ": 5.5, "hole_masses_by_direction_mₑ": {"at 25° from [1−10]": 2.8, "at 17° from b": 9.2, "at 5° from the normal to the ab plane": 13}, "hole_density_of_states_mass_mₑ": 7.1, "effective_density_of_valence_states_at_300_K_per_cm3": 4.8e+20, "valence_top_at": "near k = (0.05, −0.33, 0.36)", "distance_to_the_next_valence_band_eV": 0.17}, "ground_state": {"method": "r²SCAN+rVV10", "program": "dft", "energy_above_hull_meV_per_atom": 145, "magnetic_order": "none"}, "notes_on_the_results": {"notes": ["The conduction band comes within 0.02 eV of its bottom at a point near k = (0.05, −0.33, 0.36) too.", "Electrons, whose edge lies at the zone-boundary point k = (0.5, 0.5, 0.5): 910 mₑ at 17° from [1−10], 2400 at 6° from [110] and 15000 normal to the ab plane, with a harmonic mean of 1900. Their band comes within 0.02 eV of that edge at a point near k = (0.05, −0.33, 0.36), where the gap counts as direct. Their density-of-states mass, with all bands and valleys, is 29.0 mₑ. At the edge's own wavevector, the next band lies 0.17 eV higher. Among the states within 0.1 eV of the edge, that vertical distance falls to about 0.14 eV."], "on_the_method": {"known_error": "We have no test on crystals of molecules or on bands as narrow as its electrons' and holes', whose masses depend strongly on the functional, and whose real carriers often hop as small polarons."}}, "run_times": {"this_property": ["r²SCAN+rVV10 single point with band energies, 5 runs (35 atoms, 36 k-points): from 7 s (bands at 1 k-point) to 67 s (bands at 76 k-points) on 16 vCPUs, summing to 3.0 min.", "BoltzTraP2, band interpolation and Boltzmann transport (35 atoms, 8 bands, 337 irreducible k-points): 4 s on 4 vCPUs (Intel Xeon).", "Together these used 49 vCPU-minutes."]}}